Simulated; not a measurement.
{"material": "amorphous SiO₂/largely crystalline HfO₂ with an oxide layer of 75% Ba and 25% Rb", "family": "dipole layers between amorphous silica and largely crystalline hafnia", "design": {"dopant": "Ba", "codopant": "Rb", "share": 25}, "added_cations_1e14_per_cm2": {"Ba": 5.44, "Rb": 1.81}, "method": "Learned potentials made this structure. NEP89 quenched the two films, and PET-MAD relaxed them, and then, with every mass set to 25 u, melted the middle of the stack at 5000 K, held it at 3200 K for 4.5 ps, cooled it to 1400 K in 9 ps and then to 100 K, and relaxed it. r²SCAN at 500 eV (PAW, Γ point, dipole correction) then relaxed it for up to 12 steps, towards 0.12 eV/Å. Atoms tagged 0 stayed where the potentials put them, and those tagged 2 moved as one body. The undoped stacks' and crystalline oxides' values were calculated beforehand in the DFT code, with the same PAW files. A threshold shift is the vacuum step of a blank, which is the same stack with a layer of HfO₂, less this stack's.", "check_against_measurements": "This method missed its check: for six elements, differences between mean shifts were 0.32 V off, where 0.25 was allowed and predicting no change gives 0.44. That supports a large change's direction, and not its size. The other quantities are unchecked. No measured shift was compared for Ba. No measured shift was compared for Rb.", "limits": "There is no silicon channel, gate metal or fixed charge, and the layer was put at the interface by hand. The potentials have no explicit long-range electrostatics. PET-MAD's energies favour large dipoles more than r²SCAN's do, so it probably exaggerates differences between layers. The slab's free faces can set its gap. The melt's height is fixed by an assumed volume for each oxide, which the added thickness mostly repeats.", "note": "This is one small glass. Its step scatters from glass to glass by 0.6 to 1.2 V, depending on the layer, so only the mean of many is a prediction. A state's shares are as the DFT code divides it among the atoms, and another division would give other shares.", "zero_of_the_shifts": "The blank only adds HfO₂ to HfO₂, which should shift nothing, yet its vacuum step lies 0.26 ± 0.05 V from that of the stack with no layer, for an unknown cause. So the zero of these shifts is unsure by about that much, and those from the blank were mostly more negative than the measured ones.", "threshold_shift_of_all_cells_V": {"mean": -1.419, "standard_error": 0.091, "cells": 123, "mean_from_the_stack_with_no_layer": -1.155}, "r2SCAN": {"vacuum_step_hafnia_less_silica_eV": 0.777, "slab_gap_eV": 3.25, "highest_filled_state_shares": {"Si": 0.0, "O": 0.94, "Hf": 0.04, "Ba": 0.01, "Rb": 0.01}, "lowest_empty_state_shares": {"Si": 0.25, "O": 0.7, "Hf": 0.0, "Ba": 0.05, "Rb": 0.0}, "threshold_shift_V": -3.082, "largest_force_left_eV_per_angstrom": 0.118, "dopants": {"Ba": {"effective_coordination_number": 4.87, "oxygen_bond_angstrom": 2.668, "share_of_its_oxygens_on_Si": 0.48, "share_of_its_oxygens_on_Hf": 0.6}, "Rb": {"effective_coordination_number": 6.09, "oxygen_bond_angstrom": 2.862, "share_of_its_oxygens_on_Si": 0.58, "share_of_its_oxygens_on_Hf": 0.58}}, "Si_O_Si_bridges": 42, "oxygens_on_one_Si": 12, "O_O_bonds": 0}, "structure_from_the_learned_potentials": {"cell_angstrom": [10.5, 10.5, 30.0], "elements": "Si O Si Si Si O O Si O O Si O O O O O Si O Si O O O O Si O Si Si O O O O Si O O O Si Si Si O O O Si Si Si Si O Si O O O O O O Si O O Si O O O O O O O O O Si O O Si O O Hf Hf O O O O Hf O Hf O O O O O O O Hf O O O O Hf Hf O O O Hf Hf O O Hf Hf O O O Hf O O O O O O O Hf Hf O Hf O O O O O O O O Hf O Hf O Hf Hf O O Hf O Hf O Hf O Hf Hf O Ba Ba O O Rb O O Rb Ba O Ba O Ba Ba O", "tags": "000101000001100001110101011000110100001110110110101011000011010011101011212221211122111211212222122122212211221122212211112211121211211221221111111111111111111", "positions_angstrom": [[4.517, 4.554, 6.383], [3.075, 4.313, 7.076], [4.161, 9.939, 6.4], [7.803, 7.304, 12.468], [8.043, 7.101, 6.466], [4.902, 8.624, 10.914], [4.951, 3.144, 5.726], [3.866, 0.668, 8.881], [1.1, 3.578, 8.743], [8.564, 9.489, 8.831], [5.426, 1.963, 6.743], [10.422, 9.339, 10.695], [9.992, 1.735, 14.398], [9.339, 2.092, 8.471], [1.422, 2.11, 6.636], [8.844, 5.83, 5.869], [1.598, 0.598, 7.216], [4.445, 10.348, 12.948], [1.054, 1.222, 14.002], [7.992, 8.399, 11.22], [9.036, 8.365, 6.528], [3.617, 6.411, 11.515], [6.899, 2.22, 7.309], [7.641, 4.782, 16.428], [2.257, 0.732, 8.695], [5.093, 7.035, 11.136], [9.158, 8.52, 10.091], [7.51, 6.721, 7.963], [4.508, 1.939, 8.097], [8.569, 0.456, 6.574], [0.995, 5.72, 11.157], [9.901, 5.734, 10.86], [5.689, 4.797, 7.49], [8.221, 0.159, 13.14], [2.621, 10.382, 6.181], [6.006, 6.187, 8.262], [9.541, 4.578, 6.585], [8.461, 1.982, 7.09], [6.232, 6.796, 12.297], [5.664, 6.211, 9.842], [9.63, 6.969, 9.793], [9.264, 9.726, 7.364], [8.67, 0.739, 14.54], [2.079, 6.42, 12.173], [1.624, 3.633, 7.19], [1.433, 7.909, 12.385], [1.132, 9.4, 11.783], [5.227, 0.574, 5.928], [3.274, 0.367, 19.724], [0.638, 4.596, 6.325], [9.647, 4.094, 10.559], [5.017, 7.252, 7.541], [8.916, 6.085, 12.124], [4.076, 9.936, 11.484], [9.304, 4.631, 8.218], [4.519, 5.859, 5.392], [5.155, 7.275, 5.915], [0.322, 10.137, 7.409], [6.33, 4.691, 17.357], [1.619, 2.525, 13.265], [6.736, 7.377, 5.531], [7.395, 1.645, 15.111], [4.384, 8.617, 5.493], [4.37, 9.854, 8.04], [7.439, 4.232, 14.881], [6.465, 2.828, 12.819], [6.566, 2.919, 14.422], [8.979, 3.137, 6.068], [2.17, 5.607, 13.517], [10.008, 3.449, 9.103], [1.867, 0.724, 15.278], [5.07, 2.938, 15.05], [3.656, 2.78, 23.088], [1.974, 6.767, 20.476], [8.899, 1.369, 22.603], [3.658, 1.408, 24.562], [1.909, 3.898, 22.786], [1.984, 7.984, 18.845], [0.157, 2.784, 23.083], [5.318, 7.528, 18.817], [5.234, 1.339, 20.351], [1.507, 2.612, 18.652], [5.405, 1.37, 22.602], [3.654, 6.668, 24.533], [3.464, 5.487, 20.025], [2.823, 6.253, 16.694], [9.136, 10.152, 15.634], [1.911, 9.155, 22.774], [7.249, 3.482, 18.999], [7.14, 2.243, 20.837], [7.157, 4.229, 24.607], [9.047, 2.191, 18.885], [3.653, 4.226, 24.608], [0.16, 8.038, 23.054], [5.405, 5.376, 24.172], [8.905, 3.895, 22.791], [8.255, 6.22, 16.132], [3.662, 9.464, 24.592], [8.91, 0.114, 24.18], [1.134, 6.588, 17.435], [5.404, 3.896, 22.796], [0.159, 4.228, 24.601], [7.159, 8.035, 23.058], [1.85, 1.679, 20.426], [0.156, 6.668, 24.526], [5.402, 6.623, 22.58], [3.694, 2.565, 20.981], [9.025, 6.6, 20.344], [5.414, 9.153, 22.777], [1.909, 6.628, 22.576], [3.685, 9.462, 17.131], [5.62, 2.273, 18.653], [7.154, 1.41, 24.564], [0.161, 9.466, 24.592], [0.159, 1.409, 24.553], [7.138, 8.717, 18.921], [3.661, 8.036, 23.056], [7.154, 6.668, 24.535], [9.166, 1.097, 20.51], [8.846, 4.703, 19.78], [0.145, 2.735, 21.001], [8.285, 10.098, 19.672], [8.901, 6.624, 22.577], [7.163, 9.465, 24.597], [7.192, 7.54, 20.809], [6.231, 4.786, 20.084], [8.796, 7.515, 18.625], [1.908, 5.376, 24.165], [0.547, 4.708, 16.906], [7.154, 2.782, 23.089], [0.461, 0.266, 20.131], [8.647, 8.16, 15.89], [8.906, 5.376, 24.167], [0.134, 7.628, 21.005], [3.659, 7.939, 20.955], [5.412, 0.114, 24.181], [1.912, 1.372, 22.601], [10.348, 3.819, 18.597], [8.909, 9.153, 22.775], [1.912, 0.114, 24.178], [5.624, 9.983, 19.642], [3.831, 9.057, 18.993], [5.229, 6.361, 20.461], [8.637, 3.821, 17.254], [0.676, 10.46, 17.485], [3.729, 3.998, 17.764], [7.07, 8.87, 16.897], [8.089, 7.834, 13.931], [2.435, 8.486, 14.856], [0.827, 10.417, 12.97], [2.519, 9.753, 11.053], [5.268, 6.945, 15.976], [4.974, 0.368, 15.621], [0.123, 7.905, 16.303], [10.441, 4.398, 14.435], [4.474, 0.656, 10.387], [3.809, 3.507, 12.846], [7.217, 1.03, 11.257], [0.698, 5.641, 19.315]]}, "structure_after_r2SCAN": {"cell_angstrom": [10.5, 10.5, 30.0], "elements": "Si O Si Si Si O O Si O O Si O O O O O Si O Si O O O O Si O Si Si O O O O Si O O O Si Si Si O O O Si Si Si Si O Si O O O O O O Si O O Si O O O O O O O O O Si O O Si O O Hf Hf O O O O Hf O Hf O O O O O O O Hf O O O O Hf Hf O O O Hf Hf O O Hf Hf O O O Hf O O O O O O O Hf Hf O Hf O O O O O O O O Hf O Hf O Hf Hf O O Hf O Hf O Hf O Hf Hf O Ba Ba O O Rb O O Rb Ba O Ba O Ba Ba O", "tags": "000101000001100001110101011000110100001110110110101011000011010011101011212221211122111211212222122122212211221122212211112211121211211221221111111111111111111", "positions_angstrom": [[4.517, 4.554, 6.383], [3.075, 4.313, 7.076], [4.161, 9.939, 6.4], [7.794, 7.247, 12.451], [8.043, 7.101, 6.466], [4.953, 8.598, 10.803], [4.951, 3.144, 5.726], [3.866, 0.668, 8.881], [1.1, 3.578, 8.743], [8.564, 9.489, 8.831], [5.426, 1.963, 6.743], [10.445, 9.298, 10.687], [10.09, 1.517, 14.538], [9.339, 2.092, 8.471], [1.422, 2.11, 6.636], [8.844, 5.83, 5.869], [1.598, 0.598, 7.216], [4.53, 10.252, 12.884], [1.141, 1.089, 14.04], [7.985, 8.338, 11.189], [9.036, 8.365, 6.528], [3.61, 6.437, 11.462], [6.899, 2.22, 7.309], [7.595, 4.487, 16.238], [2.257, 0.732, 8.695], [5.092, 7.014, 11.103], [9.174, 8.493, 10.094], [7.51, 6.721, 7.963], [4.508, 1.939, 8.097], [8.569, 0.456, 6.574], [1.009, 5.663, 11.056], [9.91, 5.717, 10.828], [5.689, 4.797, 7.49], [8.613, 0.032, 12.915], [2.621, 10.382, 6.181], [6.006, 6.187, 8.262], [9.541, 4.578, 6.585], [8.461, 1.982, 7.09], [6.221, 6.758, 12.259], [5.664, 6.164, 9.824], [9.644, 6.953, 9.755], [9.264, 9.726, 7.364], [8.795, 0.486, 14.416], [2.08, 6.321, 12.119], [1.624, 3.633, 7.19], [1.379, 7.782, 12.365], [1.152, 9.29, 11.793], [5.227, 0.574, 5.928], [3.164, 0.055, 19.574], [0.638, 4.596, 6.325], [9.635, 4.075, 10.548], [5.017, 7.252, 7.541], [8.918, 6.054, 12.081], [4.083, 9.858, 11.447], [9.304, 4.631, 8.218], [4.519, 5.859, 5.392], [5.155, 7.275, 5.915], [0.322, 10.137, 7.409], [6.26, 4.336, 17.123], [1.59, 2.394, 13.233], [6.736, 7.377, 5.531], [7.421, 1.319, 14.841], [4.384, 8.617, 5.493], [4.37, 9.854, 8.04], [7.507, 3.91, 14.693], [6.493, 2.626, 12.606], [6.605, 2.623, 14.208], [8.979, 3.137, 6.068], [2.195, 5.436, 13.408], [10.008, 3.449, 9.103], [2.01, 0.64, 15.29], [5.135, 2.655, 14.871], [3.561, 2.439, 22.953], [1.857, 6.46, 20.356], [8.804, 1.028, 22.468], [3.563, 1.067, 24.428], [1.814, 3.557, 22.651], [1.885, 7.676, 18.722], [0.062, 2.443, 22.949], [5.226, 7.213, 18.71], [5.157, 1.041, 20.226], [1.423, 2.305, 18.527], [5.31, 1.029, 22.467], [3.559, 6.327, 24.399], [3.34, 5.175, 19.913], [2.796, 5.973, 16.583], [9.116, 9.864, 15.528], [1.816, 8.814, 22.639], [7.167, 3.182, 18.804], [7.031, 1.958, 20.675], [7.062, 3.888, 24.472], [8.947, 1.878, 18.719], [3.558, 3.885, 24.474], [0.065, 7.697, 22.92], [5.31, 5.035, 24.037], [8.81, 3.554, 22.657], [8.137, 5.961, 15.959], [3.568, 9.123, 24.458], [8.815, -0.227, 24.045], [1.101, 6.3, 17.302], [5.31, 3.555, 22.662], [0.064, 3.888, 24.466], [7.064, 7.694, 22.924], [1.76, 1.363, 20.303], [0.061, 6.327, 24.391], [5.307, 6.282, 22.445], [3.614, 2.247, 20.828], [8.952, 6.286, 20.188], [5.319, 8.812, 22.642], [1.814, 6.287, 22.441], [3.639, 9.157, 17.041], [5.552, 1.898, 18.452], [7.059, 1.069, 24.429], [0.066, 9.125, 24.458], [0.064, 1.068, 24.419], [7.033, 8.402, 18.86], [3.566, 7.695, 22.921], [7.059, 6.328, 24.4], [9.071, 0.806, 20.373], [8.718, 4.393, 19.629], [0.05, 2.427, 20.858], [8.149, 9.772, 19.66], [8.806, 6.284, 22.442], [7.068, 9.124, 24.463], [7.106, 7.177, 20.665], [6.044, 4.45, 19.817], [8.707, 7.224, 18.449], [1.813, 5.035, 24.03], [0.527, 4.41, 16.797], [7.059, 2.441, 22.954], [0.352, -0.027, 19.981], [8.606, 7.904, 15.916], [8.811, 5.035, 24.032], [0.031, 7.327, 20.866], [3.558, 7.614, 20.823], [5.317, -0.227, 24.046], [1.818, 1.031, 22.466], [10.273, 3.517, 18.466], [8.814, 8.812, 22.64], [1.817, -0.227, 24.044], [5.513, 9.7, 19.465], [3.721, 8.73, 18.894], [5.115, 6.03, 20.339], [8.602, 3.564, 17.097], [0.696, 10.228, 17.36], [3.63, 3.737, 17.721], [7.005, 8.683, 16.852], [8.044, 7.747, 13.92], [2.527, 8.398, 14.776], [0.951, 10.28, 13.013], [2.535, 9.61, 11.023], [5.214, 6.732, 15.856], [5.235, 0.342, 16.198], [0.103, 7.61, 16.173], [10.434, 4.212, 14.334], [4.426, 0.636, 10.383], [3.819, 3.251, 12.792], [7.157, 0.703, 11.246], [0.562, 5.352, 19.194]]}, "run_times": ["melt and quench of 2 cells with the learned potential PET-MAD, 64 runs (159 atoms): 1,761 to 6,635 s each on 4 vCPUs (AMD EPYC, Intel Xeon).", "r²SCAN relaxation, 123 runs (159 atoms): 126 to 4,817 s each on 16 vCPUs (AMD EPYC, Intel Xeon).", "HSE06 single point, 4 runs (159 atoms): 655 to 1,001 s each on 16 vCPUs (Intel Xeon)."]}